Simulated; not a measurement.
{"formula": "La2YZrP4", "space_group": "P2/m", "property": "optical response and colour of a metal", "method": {"name": "r²SCAN", "program": "dft", "known_error": "In our tests on 21 metals, its reflectance near 633 nm missed the measured one by 4 percentage points in the median, but by 19 to 28 in copper, TiN and AuAl₂, and in an earlier test by 38 in VN."}, "notes": ["The spectrum is that of independent particles, without local fields or spin–orbit coupling. The free electrons' damping isn't calculated, but taken as 0.1 eV. The transitions between bands are smeared by 0.1 eV, and their lifetimes, which would smooth peaks and dips, are left out.", "A reflectance is a flat surface's at normal incidence, and the colour is that of its mirror reflection in daylight. They and ε are means over polarisations. The film is free-standing and has that mean ε, and the sunlight is AM1.5G. The sphere is far smaller than the wavelength, and a value for a range is a mean over photon energy.", "r²SCAN misplaces the f levels of La, so the transitions from or to them are unreliable.", "The lowest plasmon is taken as the first energy at which ε₁ rises through zero with an ε₂ under 2, or under 5 if that zero is sharp. The strongest peak of energy loss can lie far higher."], "structure": {"cell": {"a": 7.023, "b": 4.051, "c": 7.084, "beta": 109.15}, "sites": [["La", "1a", 0, 0, 0], ["La", "1e", 0.5, 0.5, 0], ["Y", "1f", 0, 0.5, 0.5], ["Zr", "1g", 0.5, 0, 0.5], ["P", "2m", 0.2524, 0, 0.7282], ["P", "2n", 0.2673, 0.5, 0.2766]], "relaxed_in": "r²SCAN", "starting_structure": "a calculated one from the Alexandria database"}, "values": {"unscreened_plasma_energy_of_free_electrons_eV": 3.68, "least_unscreened_plasma_energy_over_polarisations_eV": 3.6, "polarisation_of_plasmon_and_onset": "none, as they are those of the mean ε", "lowest_plasmon_eV": 0.98, "interband_onset_eV": null, "width_of_clear_window_above_plasmon_eV": 0.14, "reflectance_percent": {"450 nm": 37, "550 nm": 38, "633 nm": 36, "650 nm": 36}, "permittivity_at_633_nm": {"ε1": 10, "ε2": 9.3}, "interband_ε2": {"0.5 eV": 1.8, "0.75 eV": 1.3, "1 eV": 0.6, "1.25 eV": 3.3, "1.5 eV": 6.5, "2 eV": 9.5, "3 eV": 9.2, "5 eV": 9.3}, "colour_CIELAB": {"L*": 68, "a*": -1, "b*": 0, "C*": 1}, "sunlight_absorbed_by_an_opaque_piece_percent": 62, "daylight_through_a_10_nm_film_percent": 37, "width_of_hyperbolic_range_eV": 0.0, "absorption_of_a_small_sphere_in_water_um2_per_um3": {"400 to 700 nm": 12, "700 to 1350 nm": 6.3}, "mean_interband_ε2_from_800_to_2500_nm": 2.6}, "ground_state": {"method": "r²SCAN", "program": "dft", "energy_above_hull_meV_per_atom": 29, "magnetic_order": "none"}, "notes_on_the_results": {"notes": ["The free electrons' plasma energy is 3.68 eV (3.8 along b, 3.7 at 25° from c and 3.6 at 45° from a). With the transitions between bands, the lowest plasmon lies at 0.98 eV, where the mean ε₁ rises through zero and ε₂, with the free electrons' part, is 2.0. With such a loss a zero counts only if its width is under a fifth of its energy, and this one's width is 0.11 eV, which depends on the assumed damping.", "Up to 8 eV, the mean ε₂ of the transitions between bands has local peaks of 11 at 2.6 eV and 10 at 4.2 eV. It is already over 1 at 0.3 eV, the lowest energy that is looked at, so no onset is given. But it falls under 1 higher up. Counting only energies below 5 eV, it stays there longest from 0.80 eV, and that stretch ends at 1.12 eV. It stays under 1 from the plasmon up to 1.12 eV, which is a clear window of 0.14 eV.", "Between 0.5 and 5 eV, a small sphere of it in water absorbs with its most prominent peak at 0.90 eV, where its cross-section for each volume is 36 μm² per μm³ and ε is −3.6 + 2.2i for the polarisation that absorbs most. By 5 eV that cross-section has risen further, to 45. The sphere's plasmon needs ε₁ near −3.5 and a small ε₂.", "From 5.19 eV to 6.35 eV, ε₁ is negative for one polarisation and positive for another. But to count as hyperbolic it has to be larger in size than ε₂ in both, and no such range is 0.05 eV wide. Within that stretch it comes nearest at 6.22 eV, where ε is −0.70 + 6.8i along b and 0.88 + 8.5i at 6° from c."]}, "run_times": {"this_property": ["r²SCAN single point with independent-particle optics (8 atoms, 324 k-points, 122 bands, k·p interpolation between the k-points): 1.9 min on 4 vCPUs (AMD EPYC)."]}}